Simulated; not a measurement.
{"formula": "C6H14Cl2MnN2O4", "space_group": "P2_1", "property": "band gap", "method": {"name": "HSE06, without phonons or spin–orbit coupling", "program": "dft"}, "notes": ["Excitations within a partly filled d shell can absorb light far below this gap.", "Coordinates of k are in the reciprocal axes of the conventional cell.", "The remaining notes are on the crystal's structure and ground state.", "r²SCAN+rVV10 can choose the wrong magnetic order, or give one to a crystal that really has none."], "caution": "The crystal's structure or ground state is in some doubt; see the notes after the results.", "structure": {"cell": {"a": 6.235, "b": 11.425, "c": 8.156, "beta": 99.32}, "sites": [["N", "2a", 0.1287, 0, 0.3651], ["N", "2a", 0.391, 0.8729, 0.0588], ["H", "2a", -0.0133, 0.2209, 0.2044], ["H", "2a", 0.0283, 0.783, 0.5989], ["H", "2a", 0.0881, -0.0039, 0.2396], ["H", "2a", 0.173, 0.1319, 0.0141], ["H", "2a", 0.2583, 0.7858, 0.7583], ["H", "2a", 0.266, 0.9585, 0.4224], ["H", "2a", 0.2674, 0.5636, 0.7504], ["H", "2a", 0.2432, 0.9116, 0.0271], ["H", "2a", 0.266, 0.0708, 0.7111], ["H", "2a", 0.2562, 0.2564, 0.7871], ["H", "2a", 0.3223, 0.2541, 0.1031], ["H", "2a", 0.4155, 0.7124, 0.5496], ["H", "2a", 0.4539, 0.1168, 0.095], ["H", "2a", 0.5225, 0.9067, 0.0166], ["Mn", "2a", 0.2766, 0.549, 0.2881], ["C", "2a", 0.0054, 0.5512, 0.5485], ["C", "2a", 0.1184, 0.734, 0.7028], ["C", "2a", 0.1968, 0.6175, 0.6441], ["C", "2a", 0.3308, 0.1753, 0.0293], ["C", "2a", 0.3847, 0.2028, 0.8581], ["C", "2a", 0.4007, 0.768, 0.13], ["O", "2a", 0.0231, 0.0507, 0.6079], ["O", "2a", 0.2423, 0.7231, 0.1811], ["O", "2a", 0.3518, 0.6336, 0.5363], ["O", "2a", 0.4091, 0.0967, 0.7707], ["Cl", "2a", 0.1228, 0.4618, 0.0219], ["Cl", "2a", 0.421, 0.3721, 0.4465]], "relaxed_in": "r²SCAN+rVV10", "starting_structure": "a measured one from the Crystallography Open Database"}, "values": {"band_gap_eV": 5.12, "gap_type": "indirect, but nearly direct", "valence_top_at": "Γ", "conduction_bottom_at": "zone-boundary point k = (0.5, 0, 0)", "least_direct_gap_eV": 5.13, "least_direct_gap_at": "zone-boundary point k = (0.5, 0, 0)"}, "ground_state": {"method": "r²SCAN+rVV10", "program": "dft", "energy_above_hull_meV_per_atom": 132, "band_gap_eV": 3.46, "magnetic_order": "antiferromagnetic", "kind_of_order_is_decided_in_this_method": false}, "notes_on_the_results": {"notes": ["The remaining notes are on the crystal's structure and ground state.", "The magnetic order is undecided, since the lowest states are too close to rank with confidence.", "The gap depends on the order: in r²SCAN+rVV10 and on the same k-points, another state, with a net moment of 5.0 μB per formula unit, has a gap that is 0.07 eV narrower."], "on_the_method": {"known_error": "We have no test on such salts of divalent manganese, and in our tests on ten ionic halides without moments, to which it gave 4 to 6 eV, HSE06 was 1.1 to 2.6 eV narrower than the measured band gap."}}, "run_times": {"this_property": ["HSE06 single point with band energies (58 atoms, 12 k-points, bands at 6 k-points, spin-polarised): 64 s on 16 vCPUs (AMD EPYC)."]}}